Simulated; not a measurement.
{"formula": "AgPaVS4", "space_group": "Imma", "property": "magnetic ground state among collinear orders", "method": {"name": "r²SCAN", "program": "dft", "known_error": "On insulators without a U in our tests, it told rightly whether a magnet has a net moment or is an antiferromagnet in 124 of 135, missed measured ordered moments by 0.4 μB on average, and gave an order to 9 of 22 that really have none. Its competing phases and elements may have used any of our builds. Put on one zero, their energies agreed within 0.13 meV per atom in nine of ten, but about one magnetic run in fifty ended in another state."}, "notes": ["The moments are spins alone, and a site's is that within a sphere whose radius is about 0.4 of its atom's shortest bond.", "The values with spin–orbit coupling rest on a further run, with no atom moved and the spins started along c. All the others leave it out.", "Few compounds of Pa have been made, so a missing competing phase is likelier than usual.", "With spin–orbit coupling a gap in r²SCAN is usually too narrow, so it needn't be nearer the real one than the gap without."], "caution": "Some of these results are doubtful; see the notes after them.", "structure": {"cell": {"a": 7.444, "b": 8.148, "c": 10.048}, "sites": [["Ag", "4e", 0, 0.25, 0.6743], ["Pa", "4a", 0, 0, 0], ["V", "4c", 0.25, 0.25, 0.25], ["S", "8h", 0, 0.044, 0.2586], ["S", "8i", 0.2355, 0.25, 0.0009]], "relaxed_in": "r²SCAN", "starting_structure": "a calculated one from the Alexandria database"}, "values": {"magnetic_order": "antiferromagnetic", "kind_of_order_is_decided_in_this_method": true, "net_moment_μB_per_formula_unit": 0.0, "site_moments_μB": {"Pa": [0.26, -0.26, 0.0], "V": [2.16, -2.16]}, "with_spin_orbit": {"sizes_of_spin_moments_μB": {"Pa": {"from": 0.0, "to": 0.23}, "V": 2.16}}, "without_it_on_the_same_k_points": {"sizes_of_spin_moments_μB": {"Pa": {"from": 0.0, "to": 0.26}, "V": 2.16}}, "list_of_orders": [{"order": "the ground state's order (spins opposed in half of the V–V pairs at 3.76 Å and half at 6.45 Å)", "energy_meV_per_magnetic_atom": -8.8}, {"order": "spins opposed in all of the V–V pairs at 3.76 Å and half at 6.45 Å", "energy_meV_per_magnetic_atom": -4.5}, {"order": "spins opposed in all of the V–V pairs at 3.76 Å and all at 6.45 Å", "energy_meV_per_magnetic_atom": -3.7}, {"order": "spins opposed in all of the V–V pairs at 3.76 Å and none at 6.45 Å", "energy_meV_per_magnetic_atom": -3.0}, {"order": "parallel spins", "energy_meV_per_magnetic_atom": 0}]}, "ground_state": {"method": "r²SCAN", "program": "dft", "energy_above_hull_meV_per_atom": 0}, "notes_on_the_results": {"notes": ["By their coarse meshes of k-points, the list's energies can be several meV off.", "Spins are opposed in half of the V–V pairs at 3.72 Å.", "This is the lowest state found from nine collinear starts. The list's distances and energies, per V, are from rougher runs with fewer k-points, on the structure relaxed from parallel spins. With the two compared states relaxed and with the full k-points, this state lies 13.3 meV per V below parallel spins. The list leaves out further states, from 0.0 up.", "In its magnetic order, a distortion shifts atoms by up to 0.03 Å, which is averaged out in the structure that is given.", "The ground state's band edges weren't searched for again with spin–orbit coupling, so its gap with that may be too wide.", "Without a U, the gap in r²SCAN of a compound with moments on an open d shell can be several times too narrow."]}}